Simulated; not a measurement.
{"material": "HfO2 with La on 6.25% of the cation sites and compensating vacancies on 1.56% of the O sites, with the dopants filling adjacent cation planes in turn, normal to the polar phase's b axis, stress-free", "series": ["HfO2 with 2 La on cation sites and 1 anion vacancy, in a cell of 32 formula units, stress-free: the dopants' arrangement changes", "HfO2 with 2 X on cation sites and 1 anion vacancy, in a cell of 32 formula units, with the dopants filling adjacent cation planes in turn, normal to the polar phase's b axis, stress-free: the element X changes", "HfO2 with 2n La on cation sites and n anion vacancies, in a cell of 32 formula units, with the dopants filling adjacent cation planes in turn, normal to the polar phase's b axis, stress-free: the number n changes"], "method": "Plane-wave PAW DFT in our DFT code, with static nuclei, in a neutral periodic cell of 32 formula units, Hf30La2O63. Structures were searched with the learned potential PET-MAD, which also proposed the steps, and relaxed on r²SCAN+rVV10's forces at the k-point (¼, ¼, ¼). Values in r²SCAN, PBEsol and LDA are each relaxed again in that functional, on its own lattice, and HSE06's are single points on the r²SCAN+rVV10 structures. Energies, gaps and charges are taken on four k-points that include Γ, after a search for lower electronic states, which also tries spin in the main method, and in the others if the gap is narrow. A gap is between the last filled and the first empty level there, a defect's included. The smooth cutoff is centred at 570 eV, or 510 eV in HSE06. The cell's edges are free and its angles held. The polar phase's long axis is a, its polar and spacer layers alternate along b, and its polar axis is c. Space groups are those of the pure oxides. The starting state was tested for a plateau by relaxing its atoms further, towards 0.001 eV/Å, and then its cell if they moved, and any fall of over 0.5 meV per formula unit was kept. The reversed states and any minimum on a route weren't tested so. Coordinations are Hoppe's effective ones, with their weighted bond lengths. The dopants' and vacancies' sites aren't searched again in the reversed state, so it can differ in energy. Uniform reversal is a climbing elastic band on which the rows of anions along c are held in step, as is the ions' net shift along a and b. The atoms are otherwise free. A barrier is its top over the starting state. That top wasn't tested for a second unstable direction, so a lower way may lie beside it. The polarisation is half the charge that a reversal moves along c, by Berry phases. Those phases, and the images' and the reversed state's energies, are at (¼, ¼, ¼). The steepest slope is the field along c at which the band's own path would run downhill throughout. Nothing is relaxed in a field, so it only estimates the intrinsic coercive field. Real films switch by nuclei and moving walls, at lower fields. The free path holds no atoms, and its barrier depends on the cell's size. It was searched with PET-MAD, on which its way between the saddles rests. The other methods have only the saddle that is highest in the main one.", "known_errors": ["The checks against measurements give mean differences, for r²SCAN+rVV10 unless another method is named. Our marks were set beforehand. A value's is in brackets, and changes between compositions or stresses have to be within 50% of their size, with 80% going the right way.", "The polarisation by the tetragonal route, against spontaneous ones inferred from Y-doped HfO2 films: 12% off on 3 values (mark 20%). This met our marks.", "That polarisation, against √3 times the remanent one of (111) HfO2 films with Ce, Y or Zr: 2.1 times as large on 5 values (mark 20%); the changes are 46% off; 2 of 2 go the right way. This missed our marks. A remanent value counts only the part of a film that is polar and switches.", "The steepest slope of a uniform reversal's energy against its polarisation, on the route where it's least, against the coercive fields along c of (111) HfO2 films with Ce, Y or Zr: 7.7 times as large on 5 values (mark 50%). This missed our marks. Films switch by nuclei and moving walls.", "Barriers have no measured values. Other dopants weren't checked, nor the effects of vacancies or strain.", "VASP's r²SCAN+rVV10 differs by 4% on 22 barriers (of 74 meV per formula unit on average).", "In undoped crystals, on 24 barriers (of 106 meV per formula unit on average), the differences from the RPA are 5% for r²SCAN+rVV10, 7% for r²SCAN, 5% for PBEsol, 9% for LDA and 12% for HSE06.", "The free path is searched twice, the second time harder, and the lower sound one is kept. ", "Our DFT code warns that the Berry phases' mesh is coarse, but 2×2×4 k-points changed 15 polarisations by 0.3% at most.", "Another quasi-random arrangement of the dopants changed 48 uniform barriers by 11% on average, and 37 meV per formula unit at most."], "starting_state": {"r²SCAN+rVV10": {"a_b_c_A": [5.263, 5.048, 5.086], "volume_per_cation_site_A3": 33.78, "by_element": {"La": {"coordination": 6.8, "bond_A": 2.401, "bader_charge_e": 2.14}, "Hf": {"coordination": 6.6, "bond_A": 2.129, "bader_charge_e": 2.73}, "O": {"coordination": 3.3, "bond_A": 2.134, "bader_charge_e": -1.36}}, "mean_anion_shifts_from_fluorite_A": {"tetragonal_along_a": 0.35, "polar_along_c": 0.276, "antipolar_along_c": 0.281}}, "gap_eV": {"r²SCAN+rVV10": 3.97, "HSE06": 5.06}}, "uniform_reversal": {"by the tetragonal structure": {"motion": "The threefold oxygens go back through their fluorite sites, and the same layers end polar.", "barrier_meV_per_formula_unit": {"r²SCAN+rVV10": 75.1, "r²SCAN": 70.6, "PBEsol": 68.1, "HSE06": 66.0}, "polarisation_uC_per_cm2": {"r²SCAN+rVV10": 48.3, "r²SCAN": 46.4, "PBEsol": 48.6, "LDA": 51.0}, "steepest_slope_as_a_field_there_and_back_MV_per_cm": {"r²SCAN+rVV10": [29.0, 14.8], "r²SCAN": [27.8, 14.9], "PBEsol": [26.7, 14.3]}, "reversed_state's_energy_meV_per_formula_unit": {"r²SCAN+rVV10": 28.5, "r²SCAN": 26.6, "PBEsol": 23.2, "LDA": 24.9}, "no_field": "In LDA the band takes another way, or is too irregular for one.", "r²SCAN+rVV10": {"tetragonal_minimum": "a distorted one, in which only 30% of the Hf and Zr that could have eight bonds keep them", "anions'_mean_travel_against_the_cations_A": 0.533, "effective_charge_of_an_anion_over_that_travel_e": -1.94, "images": {"charge_switched_uC_per_cm2": [0.0, 5.7, 12.6, 22.2, 31.2, 40.5, 47.2, 54.5, 63.7, 73.5, 82.0, 90.0, 96.7], "energy_meV_per_formula_unit": [0.0, 21.4, 60.1, 75.0, 66.5, 44.7, 33.3, 44.0, 63.3, 73.6, 62.3, 43.0, 28.5], "largest_force_left_eV_per_A": 0.04}}, "top": {"r²SCAN+rVV10": {"a_b_c_A": [5.241, 5.1, 5.102], "volume_per_cation_site_A3": 34.09, "by_element": {"La": {"coordination": 7.0, "bond_A": 2.41, "bader_charge_e": 2.15}, "Hf": {"coordination": 6.2, "bond_A": 2.118, "bader_charge_e": 2.73}, "O": {"coordination": 3.1, "bond_A": 2.126, "bader_charge_e": -1.37}}, "mean_anion_shifts_from_fluorite_A": {"tetragonal_along_a": 0.293, "polar_along_c": 0.147, "antipolar_along_c": 0.137}}, "gap_eV": {"r²SCAN+rVV10": 4.42, "HSE06": 5.54}}}, "with the layers changing roles": {"motion": "The spacer layers turn polar as the polar ones turn into spacers. Halfway is the Pbcn structure, or the tetragonal one where the antipolar shift vanishes.", "barrier_meV_per_formula_unit": {"r²SCAN+rVV10": 97.3, "r²SCAN": 69.4, "PBEsol": 91.5, "HSE06": 56.8}, "HSE06_along_the_band": {"about": "The r²SCAN+rVV10 top is image 8, where the start is 0. HSE06 was run on each inner image whose r²SCAN+rVV10 energy over the start is positive and exceeds 80% of HSE06's at that top, and its highest counts as its top. Its own path wasn't relaxed.", "energy_by_image_meV_per_formula_unit": {"2": 31.6, "3": 47.6, "4": 43.3, "5": 29.6, "6": 22.0, "7": 37.6, "8": 53.1, "9": 56.8, "10": 42.2}}, "another_way": "In r²SCAN+rVV10 this band keeps an antipolar shift halfway, as the Pbcn structure does. A second band to the same state, begun by the tetragonal structure, has a barrier of 83.2 meV per formula unit. So this route's other values aren't for the lowest way to that state.", "polarisation_uC_per_cm2": {"r²SCAN+rVV10": 48.5, "r²SCAN": 46.3, "PBEsol": 48.4, "LDA": 51.0}, "steepest_slope_as_a_field_there_and_back_MV_per_cm": {"r²SCAN+rVV10": [17.9, 14.8], "r²SCAN": [18.8, 11.6], "PBEsol": [17.0, 13.8]}, "reversed_state's_energy_meV_per_formula_unit": {"r²SCAN+rVV10": 16.6, "r²SCAN": 15.5, "PBEsol": 15.5, "LDA": 17.5}, "no_field": "In LDA the band takes another way, or is too irregular for one.", "antipolar_shift_near_halfway_A": {"r²SCAN+rVV10": 0.39, "r²SCAN": 0.39, "PBEsol": 0.39, "LDA": 0.02}, "r²SCAN+rVV10": {"anions'_mean_travel_against_the_cations_A": 0.537, "effective_charge_of_an_anion_over_that_travel_e": -1.93, "images": {"charge_switched_uC_per_cm2": [0.0, 9.6, 19.6, 29.0, 37.9, 43.7, 48.7, 51.2, 56.6, 66.5, 77.2, 88.2, 97.0], "energy_meV_per_formula_unit": [0.0, 15.8, 52.0, 80.9, 90.0, 86.7, 84.5, 92.1, 97.3, 88.8, 62.0, 29.0, 16.6], "largest_force_left_eV_per_A": 0.05}}, "top": {"r²SCAN+rVV10": {"a_b_c_A": [5.542, 5.025, 5.162], "volume_per_cation_site_A3": 35.94, "by_element": {"La": {"coordination": 6.0, "bond_A": 2.369, "bader_charge_e": 2.15}, "Hf": {"coordination": 5.7, "bond_A": 2.084, "bader_charge_e": 2.73}, "O": {"coordination": 2.9, "bond_A": 2.092, "bader_charge_e": -1.37}}, "mean_anion_shifts_from_fluorite_A": {"tetragonal_along_a": 0.478, "polar_along_c": -0.043, "antipolar_along_c": 0.323}}, "gap_eV": {"r²SCAN+rVV10": 3.97, "HSE06": 5.01}}}, "across the cation planes": {"motion": "The threefold oxygens go on through a plane of cations, by the Pbcm structure. That moves charge the opposite way to the other two routes.", "barrier_meV_per_formula_unit": {"r²SCAN+rVV10": 163.3, "r²SCAN": 174.7, "PBEsol": 162.4, "LDA": 159.7, "HSE06": 191.0}, "polarisation_uC_per_cm2": {"r²SCAN+rVV10": 66.9, "r²SCAN": 68.3, "PBEsol": 66.8, "LDA": 66.2}, "steepest_slope_as_a_field_there_and_back_MV_per_cm": {"r²SCAN+rVV10": [19.0, 18.2], "r²SCAN": [19.2, 18.8], "PBEsol": [19.0, 18.3], "LDA": [20.3, 18.8]}, "reversed_state's_energy_meV_per_formula_unit": {"r²SCAN+rVV10": -0.1, "r²SCAN": -0.1, "PBEsol": -0.2, "LDA": -0.2}, "r²SCAN+rVV10": {"anions'_mean_travel_against_the_cations_A": 0.699, "effective_charge_of_an_anion_over_that_travel_e": -2.05, "images": {"charge_switched_uC_per_cm2": [0.0, 7.7, 18.4, 32.0, 48.7, 67.1, 84.9, 101.1, 115.2, 126.1, 133.8], "energy_meV_per_formula_unit": [0.0, 46.8, 98.4, 143.9, 163.0, 144.5, 96.7, 43.2, 9.2, -0.1], "largest_force_left_eV_per_A": 0.07}}, "top": {"r²SCAN+rVV10": {"a_b_c_A": [5.288, 4.996, 5.01], "volume_per_cation_site_A3": 33.09, "by_element": {"La": {"coordination": 6.7, "bond_A": 2.403, "bader_charge_e": 2.13}, "Hf": {"coordination": 6.1, "bond_A": 2.113, "bader_charge_e": 2.71}, "O": {"coordination": 3.0, "bond_A": 2.108, "bader_charge_e": -1.36}}, "mean_anion_shifts_from_fluorite_A": {"tetragonal_along_a": 0.354, "polar_along_c": 0.619, "antipolar_along_c": 0.619}}, "gap_eV": {"r²SCAN+rVV10": 3.77, "HSE06": 4.82}}}}, "easiest_uniform_route": {"r²SCAN+rVV10": "by the tetragonal structure", "r²SCAN": "with the layers changing roles or by the tetragonal structure (within 2 meV)", "PBEsol": "by the tetragonal structure", "HSE06": "with the layers changing roles", "note": "r²SCAN+rVV10 counts the second band with the layers changing roles. The other methods have only the first bands."}, "lowest_free_path_found": {"search": "PET-MAD relaxed 14 paths, towards 3 reversed states. The one that was kept, by its r²SCAN+rVV10 top, began as the route by the tetragonal structure, taken as a moving front. It has 5 high summits in PET-MAD, of which r²SCAN+rVV10 refined 1. No path began from the second, lower band with the layers changing roles, which might have led to a lower one.", "barrier_meV_per_formula_unit": {"r²SCAN+rVV10": 53.2, "r²SCAN": 49.6, "PBEsol": 47.2, "LDA": 47.3, "HSE06": 44.8}, "r²SCAN+rVV10": {"barrier_eV_per_cell": 1.7, "barrier_over_the_lowest_uniform_one": 0.71, "rows_of_oxygen_at_the_top": {"under a fifth of the way": 3, "on their way": 5, "over four fifths of the way": 0}}, "top": {"r²SCAN+rVV10": {"a_b_c_A": [5.232, 5.093, 5.103], "volume_per_cation_site_A3": 33.99, "by_element": {"La": {"coordination": 7.2, "bond_A": 2.417, "bader_charge_e": 2.15}, "Hf": {"coordination": 6.4, "bond_A": 2.124, "bader_charge_e": 2.73}, "O": {"coordination": 3.2, "bond_A": 2.132, "bader_charge_e": -1.37}}, "mean_anion_shifts_from_fluorite_A": {"tetragonal_along_a": 0.288, "polar_along_c": 0.153, "antipolar_along_c": 0.155}}, "gap_eV": {"r²SCAN+rVV10": 4.48, "HSE06": 5.6}}}, "changes": {"from": "HfO2 with La on 6.25% of the cation sites and compensating vacancies on 1.56% of the O sites, stress-free", "the barrier to uniform reversal by the tetragonal structure, in meV per formula unit": {"r²SCAN+rVV10": 3.7, "r²SCAN": 2.4, "PBEsol": 5.1, "HSE06": 3.9, "methods_agree_on_the_sign": "yes among these, but there is no value in LDA"}, "the barrier to uniform reversal with the layers changing roles, in meV per formula unit": {"r²SCAN+rVV10": 14.3, "r²SCAN": 9.8, "PBEsol": 12.3, "HSE06": 8.0, "methods_agree_on_the_sign": "yes among these, but there is no value in LDA", "note": "The other case's record lists a doubt on this."}, "the barrier to uniform reversal across the cation planes, in meV per formula unit": {"r²SCAN+rVV10": 9.9, "r²SCAN": 10.3, "PBEsol": 9.2, "LDA": 8.9, "HSE06": 11.4, "methods_agree_on_the_sign": "yes"}, "the barrier on the lowest free path found, in meV per formula unit": {"r²SCAN": 0.2, "methods_agree_on_the_sign": "no", "note": "The two paths lead to different reversed states, by different routes, which the methods can rank differently."}, "the polarisation that reverses by the tetragonal structure, in μC/cm²": {"r²SCAN+rVV10": 0.5, "r²SCAN": 0.4, "PBEsol": 0.6, "LDA": 0.8, "methods_agree_on_the_sign": "yes"}, "the polarisation that reverses across the cation planes, in μC/cm²": {"r²SCAN+rVV10": 0.7, "r²SCAN": 0.6, "PBEsol": 0.3, "LDA": 0.0, "methods_agree_on_the_sign": "too close to tell"}}, "r²SCAN+rVV10_structure_at_the_top_by_the_tetragonal_structure": {"cell_A": [[10.481, 0.0, 0.0], [0.0, 10.201, 0.0], [0.0, 0.0, 10.203]], "fractional_positions": {"La": "0.9918 0.9967 0.0049; 0.0050 0.0021 0.5200", "Hf": "0.9853 0.2413 0.2605; 0.9882 0.2591 0.7696; 0.0168 0.5123 0.0176; 0.0095 0.5015 0.5126; 0.9869 0.7423 0.2605; 0.0157 0.7439 0.7494; 0.2418 0.0023 0.2578; 0.2636 0.9952 0.7520; 0.2533 0.2401 0.0096; 0.2569 0.2404 0.5069; 0.2340 0.5030 0.2618; 0.2444 0.4968 0.7598; 0.2653 0.7399 0.0000; 0.2658 0.7493 0.5096; 0.5080 0.0053 0.0041; 0.5135 0.9972 0.5059; 0.4826 0.2440 0.2542; 0.4902 0.2504 0.7485; 0.5055 0.5021 0.9995; 0.5079 0.4951 0.5057; 0.4811 0.7386 0.2508; 0.5024 0.7407 0.7469; 0.7327 0.0128 0.2561; 0.7402 0.0233 0.7577; 0.7446 0.2567 0.0165; 0.7613 0.2642 0.5167; 0.7374 0.5003 0.2549; 0.7621 0.5222 0.7760; 0.7394 0.7490 0.0269; 0.7518 0.7321 0.4985", "O": "0.1394 0.1390 0.1444; 0.1130 0.1531 0.3877; 0.1561 0.1349 0.6535; 0.1011 0.1640 0.8966; 0.0733 0.4024 0.1760; 0.1721 0.4045 0.4282; 0.0859 0.3975 0.6739; 0.1718 0.4061 0.9291; 0.1424 0.6405 0.1316; 0.1000 0.6331 0.3827; 0.1531 0.6250 0.6314; 0.1121 0.6353 0.8842; 0.0826 0.8950 0.1922; 0.1842 0.8933 0.4154; 0.1360 0.8665 0.6601; 0.1690 0.8861 0.9081; 0.3895 0.1090 0.1374; 0.3545 0.1096 0.3921; 0.3999 0.1127 0.6391; 0.3519 0.1091 0.8937; 0.3243 0.3526 0.1648; 0.4139 0.3535 0.4075; 0.3381 0.3594 0.6552; 0.4128 0.3567 0.9029; 0.3871 0.6073 0.1262; 0.3542 0.6155 0.3781; 0.4018 0.6141 0.6287; 0.3641 0.6157 0.8753; 0.3350 0.8559 0.1462; 0.4248 0.8564 0.3948; 0.3733 0.8665 0.6370; 0.4251 0.8606 0.8911; 0.6326 0.1305 0.1190; 0.5915 0.1184 0.3617; 0.6427 0.1301 0.6134; 0.5969 0.1334 0.8694; 0.5818 0.3807 0.1439; 0.6587 0.3864 0.3960; 0.5927 0.3782 0.6431; 0.6629 0.4021 0.9015; 0.6319 0.6276 0.1436; 0.6031 0.6380 0.3928; 0.6515 0.6275 0.6449; 0.6087 0.6454 0.8952; 0.5863 0.8811 0.1568; 0.6752 0.8977 0.4214; 0.6180 0.8832 0.6681; 0.6941 0.9150 0.9297; 0.8722 0.1274 0.1388; 0.8422 0.1255 0.3801; 0.8817 0.1505 0.6420; 0.8432 0.1505 0.8821; 0.8329 0.3638 0.1568; 0.9225 0.3520 0.4155; 0.8410 0.3978 0.6457; 0.9084 0.4002 0.8962; 0.8834 0.6177 0.1337; 0.8479 0.5942 0.3881; 0.9011 0.6446 0.6286; 0.8613 0.6665 0.8858; 0.8379 0.8633 0.1541; 0.9059 0.8304 0.4140; 0.8947 0.9022 0.7370"}}, "notes_on_the_results": {"doubts": ["In LDA the band by the tetragonal structure settled on another way than in r²SCAN+rVV10, so its top (75.1 meV per formula unit) isn't counted as this route's barrier.", "In LDA the band with the layers changing roles settled on another way than in r²SCAN+rVV10, so its top (72.0 meV per formula unit) isn't counted as this route's barrier."]}, "run_times": ["tighter r²SCAN+rVV10 relaxations of the phases in our DFT code, 5 runs (95 atoms): 60 to 122 s each on 8 vCPUs (AMD EPYC 9755).", "one route's r²SCAN+rVV10 relaxations and elastic bands in our DFT code, with starts and steps from PET-MAD, 5 runs (95 atoms): 886 to 1,372 s each on 8 vCPUs (AMD EPYC 9755, Intel Xeon).", "a search for paths with PET-MAD, and its r²SCAN+rVV10 saddles in our DFT code, 2 runs (95 atoms): 1,340 to 1,998 s each on 16 vCPUs (Intel Xeon 6975P-C, Intel Xeon Platinum 8488C).", "r²SCAN+rVV10 single points in our DFT code, with a search for lower electronic states and Bader charges (95 atoms): 1,998 s on 8 vCPUs (AMD EPYC 9755).", "the phases, bands and saddle relaxed again in r²SCAN, in our DFT code, with steps from PET-MAD (95 atoms): 2,368 s on 8 vCPUs (AMD EPYC 9755).", "tighter r²SCAN relaxations of the phases in our DFT code (95 atoms): 489 s on 8 vCPUs (AMD EPYC 9755).", "r²SCAN single points in our DFT code, with a search for lower electronic states (95 atoms): 1,171 s on 8 vCPUs (AMD EPYC 9755).", "the phases, bands and saddle relaxed again in PBEsol, in our DFT code, with steps from PET-MAD (95 atoms): 2,092 s on 8 vCPUs (AMD EPYC 9755).", "tighter PBEsol relaxations of the phases in our DFT code (95 atoms): 360 s on 8 vCPUs (AMD EPYC 9755).", "PBEsol single points in our DFT code, with a search for lower electronic states (95 atoms): 308 s on 8 vCPUs (AMD EPYC 9755).", "the phases, bands and saddle relaxed again in LDA, in our DFT code, with steps from PET-MAD (95 atoms): 4,041 s on 8 vCPUs (AMD EPYC 9755).", "tighter LDA relaxations of the phases in our DFT code (95 atoms): 206 s on 8 vCPUs (AMD EPYC 9755).", "LDA single points in our DFT code, with a search for lower electronic states (95 atoms): 265 s on 8 vCPUs (AMD EPYC 9755).", "HSE06 single points in our DFT code, with a search for lower electronic states, 2 runs (95 atoms): 83 to 92 s each on one H100.", "r²SCAN+rVV10 single points in our DFT code, with a search for lower electronic states and Berry phases (95 atoms): 2,589 s on 8 vCPUs (AMD EPYC 9755).", "r²SCAN single points in our DFT code, with a search for lower electronic states and Berry phases (95 atoms): 2,920 s on 8 vCPUs (AMD EPYC 9755).", "PBEsol single points in our DFT code, with a search for lower electronic states and Berry phases (95 atoms): 777 s on 8 vCPUs (AMD EPYC 9755).", "LDA single points in our DFT code, with a search for lower electronic states and Berry phases (95 atoms): 895 s on 8 vCPUs (AMD EPYC 9755).", "r²SCAN+rVV10 single points in our DFT code, with a search for lower electronic states (95 atoms): 227 s on 8 vCPUs (AMD EPYC 9755)."]}